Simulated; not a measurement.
{"material": "amorphous Y₀.₆Be₀.₄O₁.₃ on GaN", "family": "amorphous insulators on GaN and silicon carbide", "design": {"channel": "GaN", "host": "Y", "guest": "Be", "share": 0.4, "nitrogen": 0}, "what": "one periodic stack of amorphous Y₀.₆Be₀.₄O₁.₃ and GaN(0001), with two interfaces", "formula": "Be20Ga120Y30H18N120O74", "method": "Quenched from the melt with the learned potential PET-MAD, and partly relaxed in r²SCAN with the channel's inner planes held. The barriers use this stack's line-up, HSE06 edges for the channel, and dielectric-dependent PBE0 edges for the vibrating glass. The channel is two mirrored halves, whose backs are capped with hydrogen and face each other across a gap.", "check_against_measurements": {"summary": "Barriers for holes were compared with 18 photoemission values from three groups, mostly of simple oxides on GaN. A change of insulator within one group's values was 0.63 eV off, against 1.03 eV for predicting no change, but among the metal oxides alone it was hardly better than predicting no change. Barriers for electrons failed the same check (1.6 eV off, no better than no change), and oxynitrides, the interface's own dipole and the other properties are unchecked.", "properties": {"barrier for holes": {"bar": "missed, with an error in a change of 0.63 eV, where 0.5 was allowed and predicting no change gives 1.03", "least_change_taken_as_resolved": "0.65 eV"}}, "failed": {"barrier for electrons": "an error in a change of 1.63 eV, against a bar of 0.50 and 1.60 for predicting no change"}}, "known_limit": "Against 12 measured cases on GaN and SiC, ten of this method's conduction edges were within about 0.8 eV, as often high as low. MgO's was about 3 eV too low, and that of an oxide of Al and Ti 1.5 eV too high. So a change in the barrier for electrons between insulators was no better than predicting none.", "caveats": ["By our own rule, a cell is partly crystallised if its cations' strongest Bragg peak is over half a perfect crystal's. Glassy ones have 0.15 to 0.4 of it, and some lie between.", "The hybrid's gaps of these glasses can miss those of real films by about 2 eV either way. Silica's is 9.9 eV against a measured 8.9 (Afanas'ev and Stesmans, 2000), and MgO's barriers on GaN are 2.3 eV for holes and 0.1 for electrons, against a measured 1.2 and 2.8 (Supardan and colleagues, 2019)."], "quench_ps": 13.8, "partly_crystallised": false, "strongest_bragg_peak_of_the_cations": 0.188, "barriers_ev": {"electrons": 2.301, "holes": 0.89}, "r2scan_gap_at_one_k_point_ev": 2.317, "largest_force_left_ev_angstrom": 0.621, "structure_from_learned_potential": {"lattice_angstrom": [[9.567, 5.524, 0.0], [-9.567, 5.524, 0.0], [0.0, 0.0, 45.276]], "sites_fractional": [["Ga", 0.9961, 0.4953, 0.6148], ["Ga", 0.1646, 0.8357, 0.6161], ["Ga", 0.0011, 0.006, 0.6217], ["Ga", 0.1697, 0.336, 0.6224], ["Ga", 0.3334, 0.6681, 0.6209], ["Ga", 0.3426, 0.1799, 0.6196], ["Ga", 0.5087, 0.5074, 0.6218], ["Ga", 0.668, 0.8338, 0.6199], ["Ga", 0.5045, 0.0075, 0.6196], ["Ga", 0.6676, 0.3355, 0.6161], ["Ga", 0.8339, 0.6715, 0.6165], ["Ga", 0.8328, 0.1694, 0.6228], ["N", 0.1656, 0.666, 0.6043], ["N", 0.3343, 0.0053, 0.6061], ["N", 0.1689, 0.1696, 0.6066], ["N", 0.3376, 0.5031, 0.6077], ["N", 0.4997, 0.8357, 0.6068], ["N", 0.5055, 0.3424, 0.6038], ["N", 0.6679, 0.6701, 0.6041], ["N", 0.8345, 0.0047, 0.6068], ["N", 0.6706, 0.1695, 0.6049], ["N", 0.8354, 0.5043, 0.6033], ["N", 0.0001, 0.8404, 0.6049], ["N", 0.0009, 0.3309, 0.606], ["Ga", 0.1674, 0.6665, 0.5615], ["Ga", 0.3344, 0.0018, 0.5624], ["Ga", 0.1667, 0.1669, 0.5632], ["Ga", 0.3341, 0.4999, 0.5636], ["Ga", 0.5, 0.8333, 0.563], ["Ga", 0.5003, 0.335, 0.5617], ["Ga", 0.6656, 0.6664, 0.5618], ["Ga", 0.8337, 0.0009, 0.5633], ["Ga", 0.6679, 0.1666, 0.5621], ["Ga", 0.8332, 0.5006, 0.5608], ["Ga", 0.9996, 0.835, 0.5618], ["Ga", 0.0, 0.3311, 0.5625], ["N", 0.0, 0.5, 0.5482], ["N", 0.1667, 0.8333, 0.5482], ["N", 0.0, 0.0, 0.5482], ["N", 0.1667, 0.3333, 0.5482], ["N", 0.3333, 0.6667, 0.5482], ["N", 0.3333, 0.1667, 0.5482], ["N", 0.5, 0.5, 0.5482], ["N", 0.6667, 0.8333, 0.5482], ["N", 0.5, 0.0, 0.5482], ["N", 0.6667, 0.3333, 0.5482], ["N", 0.8333, 0.6667, 0.5482], ["N", 0.8333, 0.1667, 0.5482], ["Ga", 0.0, 0.5, 0.505], ["Ga", 0.1667, 0.8333, 0.505], ["Ga", 0.0, 0.0, 0.505], ["Ga", 0.1667, 0.3333, 0.505], ["Ga", 0.3333, 0.6667, 0.505], ["Ga", 0.3333, 0.1667, 0.505], ["Ga", 0.5, 0.5, 0.505], ["Ga", 0.6667, 0.8333, 0.505], ["Ga", 0.5, 0.0, 0.505], ["Ga", 0.6667, 0.3333, 0.505], ["Ga", 0.8333, 0.6667, 0.505], ["Ga", 0.8333, 0.1667, 0.505], ["N", 0.1667, 0.6667, 0.4908], ["N", 0.3333, 1.0, 0.4908], ["N", 0.1667, 0.1667, 0.4908], ["N", 0.3333, 0.5, 0.4908], ["N", 0.5, 0.8333, 0.4908], ["N", 0.5, 0.3333, 0.4908], ["N", 0.6667, 0.6667, 0.4908], ["N", 0.8333, 1.0, 0.4908], ["N", 0.6667, 0.1667, 0.4908], ["N", 0.8333, 0.5, 0.4908], ["N", 0.0, 0.8333, 0.4908], ["N", 1.0, 0.3333, 0.4908], ["Ga", 0.1667, 0.6667, 0.4476], ["Ga", 0.3333, 1.0, 0.4476], ["Ga", 0.1667, 0.1667, 0.4476], ["Ga", 0.3333, 0.5, 0.4476], ["Ga", 0.5, 0.8333, 0.4476], ["Ga", 0.5, 0.3333, 0.4476], ["Ga", 0.6667, 0.6667, 0.4476], ["Ga", 0.8333, 1.0, 0.4476], ["Ga", 0.6667, 0.1667, 0.4476], ["Ga", 0.8333, 0.5, 0.4476], ["Ga", 0.0, 0.8333, 0.4476], ["Ga", 1.0, 0.3333, 0.4476], ["N", 0.0, 0.5, 0.4335], ["N", 0.1667, 0.8333, 0.4335], ["N", 0.0, 0.0, 0.4335], ["N", 0.1667, 0.3333, 0.4335], ["N", 0.3333, 0.6667, 0.4335], ["N", 0.3333, 0.1667, 0.4335], ["N", 0.5, 0.5, 0.4335], ["N", 0.6667, 0.8333, 0.4335], ["N", 0.5, 0.0, 0.4335], ["N", 0.6667, 0.3333, 0.4335], ["N", 0.8333, 0.6667, 0.4335], ["N", 0.8333, 0.1667, 0.4335], ["Ga", 0.0, 0.5, 0.3903], ["Ga", 0.1667, 0.8333, 0.3903], ["Ga", 0.0, 0.0, 0.3903], ["Ga", 0.1667, 0.3333, 0.3903], ["Ga", 0.3333, 0.6667, 0.3903], ["Ga", 0.3333, 0.1667, 0.3903], ["Ga", 0.5, 0.5, 0.3903], ["Ga", 0.6667, 0.8333, 0.3903], ["Ga", 0.5, 0.0, 0.3903], ["Ga", 0.6667, 0.3333, 0.3903], ["Ga", 0.8333, 0.6667, 0.3903], ["Ga", 0.8333, 0.1667, 0.3903], ["N", 0.1667, 0.6667, 0.3761], ["N", 0.3333, 1.0, 0.3761], ["N", 0.1667, 0.1667, 0.3761], ["N", 0.3333, 0.5, 0.3761], ["N", 0.5, 0.8333, 0.3761], ["N", 0.5, 0.3333, 0.3761], ["N", 0.6667, 0.6667, 0.3761], ["N", 0.8333, 1.0, 0.3761], ["N", 0.6667, 0.1667, 0.3761], ["N", 0.8333, 0.5, 0.3761], ["N", 0.0, 0.8333, 0.3761], ["N", 1.0, 0.3333, 0.3761], ["H", 0.3333, 1.0, 0.3536], ["H", 0.1667, 0.1667, 0.3536], ["H", 0.3333, 0.5, 0.3536], ["H", 0.5, 0.8333, 0.3536], ["H", 0.6667, 0.6667, 0.3536], ["H", 0.6667, 0.1667, 0.3536], ["H", 0.8333, 0.5, 0.3536], ["H", 0.0, 0.8333, 0.3536], ["H", 1.0, 0.3333, 0.3536], ["Ga", 0.9998, 0.4995, 0.002], ["Ga", 0.1647, 0.8316, 0.0021], ["Ga", 0.9994, 0.9955, 0.0], ["Ga", 0.1653, 0.3311, 0.0077], ["Ga", 0.3279, 0.665, 0.0012], ["Ga", 0.3431, 0.1636, 0.9995], ["Ga", 0.5013, 0.5049, 0.998], ["Ga", 0.6686, 0.8286, 0.9962], ["Ga", 0.4936, 0.9893, 0.0002], ["Ga", 0.6703, 0.3349, 0.9997], ["Ga", 0.8365, 0.6664, 0.9987], ["Ga", 0.8285, 0.1625, 0.9993], ["N", 0.1638, 0.6639, 0.0161], ["N", 0.3333, 0.9976, 0.0156], ["N", 0.171, 0.1647, 0.0126], ["N", 0.3326, 0.4986, 0.0143], ["N", 0.5029, 0.8269, 0.0135], ["N", 0.5035, 0.3386, 0.013], ["N", 0.668, 0.6652, 0.0132], ["N", 0.8313, 0.9976, 0.013], ["N", 0.6617, 0.1622, 0.0134], ["N", 0.833, 0.5005, 0.0147], ["N", 0.9985, 0.8316, 0.0151], ["N", 0.9968, 0.3277, 0.0151], ["Ga", 0.1664, 0.6666, 0.0583], ["Ga", 0.3337, 0.9997, 0.0579], ["Ga", 0.1673, 0.1641, 0.0577], ["Ga", 0.3356, 0.5018, 0.0581], ["Ga", 0.5018, 0.8331, 0.0568], ["Ga", 0.5011, 0.3349, 0.0566], ["Ga", 0.6674, 0.6672, 0.0564], ["Ga", 0.8321, 0.999, 0.0565], ["Ga", 0.6656, 0.1661, 0.0569], ["Ga", 0.8327, 0.5007, 0.0574], ["Ga", 0.9993, 0.8322, 0.0576], ["Ga", 0.9978, 0.3324, 0.0585], ["N", 0.0, 0.5, 0.0715], ["N", 0.1667, 0.8333, 0.0715], ["N", 0.0, 0.0, 0.0715], ["N", 0.1667, 0.3333, 0.0715], ["N", 0.3333, 0.6667, 0.0715], ["N", 0.3333, 0.1667, 0.0715], ["N", 0.5, 0.5, 0.0715], ["N", 0.6667, 0.8333, 0.0715], ["N", 0.5, 0.0, 0.0715], ["N", 0.6667, 0.3333, 0.0715], ["N", 0.8333, 0.6667, 0.0715], ["N", 0.8333, 0.1667, 0.0715], ["Ga", 0.0, 0.5, 0.1147], ["Ga", 0.1667, 0.8333, 0.1147], ["Ga", 0.0, 0.0, 0.1147], ["Ga", 0.1667, 0.3333, 0.1147], ["Ga", 0.3333, 0.6667, 0.1147], ["Ga", 0.3333, 0.1667, 0.1147], ["Ga", 0.5, 0.5, 0.1147], ["Ga", 0.6667, 0.8333, 0.1147], ["Ga", 0.5, 0.0, 0.1147], ["Ga", 0.6667, 0.3333, 0.1147], ["Ga", 0.8333, 0.6667, 0.1147], ["Ga", 0.8333, 0.1667, 0.1147], ["N", 0.1667, 0.6667, 0.1289], ["N", 0.3333, 1.0, 0.1289], ["N", 0.1667, 0.1667, 0.1289], ["N", 0.3333, 0.5, 0.1289], ["N", 0.5, 0.8333, 0.1289], ["N", 0.5, 0.3333, 0.1289], ["N", 0.6667, 0.6667, 0.1289], ["N", 0.8333, 1.0, 0.1289], ["N", 0.6667, 0.1667, 0.1289], ["N", 0.8333, 0.5, 0.1289], ["N", 0.0, 0.8333, 0.1289], ["N", 1.0, 0.3333, 0.1289], ["Ga", 0.1667, 0.6667, 0.1721], ["Ga", 0.3333, 1.0, 0.1721], ["Ga", 0.1667, 0.1667, 0.1721], ["Ga", 0.3333, 0.5, 0.1721], ["Ga", 0.5, 0.8333, 0.1721], ["Ga", 0.5, 0.3333, 0.1721], ["Ga", 0.6667, 0.6667, 0.1721], ["Ga", 0.8333, 1.0, 0.1721], ["Ga", 0.6667, 0.1667, 0.1721], ["Ga", 0.8333, 0.5, 0.1721], ["Ga", 0.0, 0.8333, 0.1721], ["Ga", 1.0, 0.3333, 0.1721], ["N", 0.0, 0.5, 0.1862], ["N", 0.1667, 0.8333, 0.1862], ["N", 0.0, 0.0, 0.1862], ["N", 0.1667, 0.3333, 0.1862], ["N", 0.3333, 0.6667, 0.1862], ["N", 0.3333, 0.1667, 0.1862], ["N", 0.5, 0.5, 0.1862], ["N", 0.6667, 0.8333, 0.1862], ["N", 0.5, 0.0, 0.1862], ["N", 0.6667, 0.3333, 0.1862], ["N", 0.8333, 0.6667, 0.1862], ["N", 0.8333, 0.1667, 0.1862], ["Ga", 0.0, 0.5, 0.2295], ["Ga", 0.1667, 0.8333, 0.2295], ["Ga", 0.0, 0.0, 0.2295], ["Ga", 0.1667, 0.3333, 0.2295], ["Ga", 0.3333, 0.6667, 0.2295], ["Ga", 0.3333, 0.1667, 0.2295], ["Ga", 0.5, 0.5, 0.2295], ["Ga", 0.6667, 0.8333, 0.2295], ["Ga", 0.5, 0.0, 0.2295], ["Ga", 0.6667, 0.3333, 0.2295], ["Ga", 0.8333, 0.6667, 0.2295], ["Ga", 0.8333, 0.1667, 0.2295], ["N", 0.1667, 0.6667, 0.2436], ["N", 0.3333, 1.0, 0.2436], ["N", 0.1667, 0.1667, 0.2436], ["N", 0.3333, 0.5, 0.2436], ["N", 0.5, 0.8333, 0.2436], ["N", 0.5, 0.3333, 0.2436], ["N", 0.6667, 0.6667, 0.2436], ["N", 0.8333, 1.0, 0.2436], ["N", 0.6667, 0.1667, 0.2436], ["N", 0.8333, 0.5, 0.2436], ["N", 0.0, 0.8333, 0.2436], ["N", 1.0, 0.3333, 0.2436], ["H", 0.3333, 1.0, 0.2661], ["H", 0.1667, 0.1667, 0.2661], ["H", 0.3333, 0.5, 0.2661], ["H", 0.5, 0.8333, 0.2661], ["H", 0.6667, 0.6667, 0.2661], ["H", 0.6667, 0.1667, 0.2661], ["H", 0.8333, 0.5, 0.2661], ["H", 0.0, 0.8333, 0.2661], ["H", 1.0, 0.3333, 0.2661], ["O", 0.7408, 0.5776, 0.7494], ["O", 0.9837, 0.5115, 0.6587], ["Y", 0.9448, 0.8897, 0.8031], ["O", 0.8613, 0.3559, 0.9136], ["O", 0.4727, 0.0793, 0.7426], ["Y", 0.3024, 0.2113, 0.8103], ["Be", 0.8498, 0.3307, 0.949], ["O", 0.3022, 0.663, 0.9612], ["O", 0.2174, 0.9828, 0.7015], ["O", 0.8449, 0.8473, 0.761], ["Y", 0.0986, 0.8715, 0.9222], ["O", 0.282, 0.2769, 0.73], ["O", 0.827, 0.1783, 0.9584], ["O", 0.4803, 0.5289, 0.9574], ["Y", 0.6394, 0.2048, 0.6931], ["Y", 0.9072, 0.0768, 0.9267], ["Be", 0.0782, 0.96, 0.8603], ["Be", 0.5125, 0.1732, 0.7703], ["O", 0.703, 0.3374, 0.9589], ["O", 0.0048, 0.0019, 0.6632], ["O", 0.696, 0.3683, 0.6564], ["O", 0.6976, 0.813, 0.9555], ["O", 0.4777, 0.2848, 0.7782], ["O", 0.7475, 0.5201, 0.856], ["O", 0.3819, 0.8221, 0.7244], ["O", 0.691, 0.1809, 0.8539], ["Be", 0.1735, 0.1917, 0.8816], ["O", 0.9873, 0.1595, 0.7162], ["Y", 0.7655, 0.513, 0.9226], ["O", 0.2684, 0.8161, 0.7777], ["Y", 0.6868, 0.3317, 0.8246], ["O", 0.9485, 0.43, 0.8364], ["Y", 0.8001, 0.9851, 0.6918], ["O", 0.1565, 0.1139, 0.8507], ["Be", 0.5207, 0.9554, 0.7376], ["O", 0.6814, 0.8104, 0.6592], ["Y", 0.0101, 0.3472, 0.6928], ["O", 0.0562, 0.2294, 0.8941], ["O", 0.478, 0.2922, 0.8423], ["Y", 0.12, 0.2695, 0.7584], ["O", 0.499, 0.016, 0.8919], ["Be", 0.3647, 0.5809, 0.9422], ["O", 0.4676, 0.6892, 0.9179], ["Y", 0.9, 0.2791, 0.8725], ["Be", 0.834, 0.5076, 0.6595], ["Be", 0.1998, 0.3967, 0.8965], ["O", 0.1088, 0.5549, 0.7908], ["Y", 0.2971, 0.6414, 0.7545], ["O", 0.5994, 0.1469, 0.7934], ["O", 0.8348, 0.6492, 0.6579], ["O", 0.2445, 0.74, 0.8365], ["Y", 0.5073, 0.4234, 0.7408], ["O", 0.5296, 0.3112, 0.9069], ["O", 0.28, 0.6695, 0.6602], ["Y", 0.2201, 0.9496, 0.7497], ["Y", 0.97, 0.6435, 0.8553], ["O", 0.2595, 0.7863, 0.9164], ["O", 0.3845, 0.2428, 0.6578], ["O", 0.928, 0.8558, 0.8525], ["O", 0.138, 0.7892, 0.6568], ["Be", 0.5444, 0.7449, 0.8302], ["O", 0.9867, 0.9749, 0.96], ["O", 0.9755, 0.6456, 0.9043], ["O", 0.7007, 0.7863, 0.8197], ["Y", 0.7422, 0.824, 0.8744], ["Be", 0.5885, 0.6756, 0.9335], ["Y", 0.6262, 0.7557, 0.7727], ["Be", 0.8306, 0.7332, 0.7375], ["Y", 0.4619, 0.9245, 0.8074], ["O", 0.3077, 0.3519, 0.8833], ["O", 0.8476, 0.6831, 0.9577], ["O", 0.4681, 0.6258, 0.8542], ["O", 0.826, 0.1728, 0.6638], ["O", 0.6556, 0.6247, 0.9069], ["O", 0.4335, 0.7027, 0.8026], ["Y", 0.3883, 0.7647, 0.8833], ["Y", 0.3532, 0.3094, 0.9309], ["O", 0.5607, 0.889, 0.8493], ["O", 0.2318, 0.4339, 0.9312], ["O", 0.121, 0.4631, 0.7327], ["O", 0.9496, 0.2525, 0.7876], ["O", 0.9768, 0.4665, 0.9628], ["Y", 0.7633, 0.1714, 0.7617], ["Be", 0.3146, 0.8174, 0.9501], ["O", 0.5098, 0.0331, 0.6597], ["O", 0.2514, 0.373, 0.7999], ["O", 0.5925, 0.9322, 0.7671], ["O", 0.8254, 0.3359, 0.7212], ["Be", 0.1319, 0.6459, 0.6575], ["O", 0.8256, 0.394, 0.7849], ["Y", 0.9983, 0.823, 0.687], ["O", 0.8905, 0.876, 0.9126], ["Be", 0.8452, 0.8225, 0.9472], ["O", 0.1784, 0.8256, 0.9626], ["O", 0.3329, 0.0129, 0.8262], ["O", 0.0095, 0.7548, 0.7326], ["Be", 0.9625, 0.4036, 0.8004], ["O", 0.4635, 0.594, 0.747], ["O", 0.1739, 0.511, 0.88], ["Be", 0.2112, 0.8674, 0.8366], ["Y", 0.2074, 0.1827, 0.6886], ["Y", 0.3787, 0.108, 0.8717], ["O", 0.1366, 0.0582, 0.7793], ["Y", 0.5317, 0.4756, 0.8696], ["Be", 0.1579, 0.7123, 0.8011], ["O", 0.7645, 0.0331, 0.8883], ["O", 0.5584, 0.5268, 0.6619], ["O", 0.4627, 0.9533, 0.9602], ["O", 0.7846, 0.7637, 0.7041], ["Be", 0.6309, 0.0347, 0.8703], ["Y", 0.5507, 0.1424, 0.9345], ["Be", 0.529, 0.3749, 0.6715], ["Y", 0.9101, 0.5283, 0.7486], ["Be", 0.6912, 0.6809, 0.6733], ["O", 0.5534, 0.3401, 0.7029], ["Y", 0.1089, 0.5609, 0.9253], ["Y", 0.3394, 0.8795, 0.6836], ["O", 0.659, 0.0337, 0.7161], ["Y", 0.248, 0.5308, 0.8288], ["O", 0.1613, 0.8865, 0.8691], ["O", 0.3865, 0.1735, 0.9602], ["O", 0.0585, 0.7734, 0.8128], ["O", 0.2153, 0.1034, 0.9063], ["O", 0.1552, 0.3261, 0.6625]]}, "structure_after_r2scan": {"lattice_angstrom": [[9.567, 5.524, 0.0], [-9.567, 5.524, 0.0], [0.0, 0.0, 45.276]], "sites_fractional": [["Ga", 0.994, 0.4969, 0.616], ["Ga", 0.1662, 0.8364, 0.6187], ["Ga", 0.9987, 0.0072, 0.6223], ["Ga", 0.1636, 0.3351, 0.6234], ["Ga", 0.327, 0.6625, 0.6194], ["Ga", 0.3386, 0.1801, 0.6184], ["Ga", 0.5062, 0.5079, 0.6214], ["Ga", 0.6638, 0.8347, 0.6196], ["Ga", 0.4986, 0.0097, 0.6187], ["Ga", 0.6634, 0.3356, 0.6176], ["Ga", 0.8329, 0.6726, 0.6171], ["Ga", 0.83, 0.1693, 0.6232], ["N", 0.1623, 0.6672, 0.6045], ["N", 0.329, 0.0054, 0.6053], ["N", 0.1645, 0.1706, 0.6066], ["N", 0.3337, 0.4994, 0.6073], ["N", 0.4943, 0.8356, 0.6068], ["N", 0.5048, 0.3437, 0.6035], ["N", 0.6672, 0.6721, 0.6043], ["N", 0.8317, 0.0044, 0.6069], ["N", 0.6682, 0.1713, 0.6053], ["N", 0.8316, 0.5033, 0.604], ["N", 0.0015, 0.8409, 0.6062], ["N", 0.9974, 0.3321, 0.6062], ["Ga", 0.1665, 0.6669, 0.5617], ["Ga", 0.3327, 0.0011, 0.5622], ["Ga", 0.1658, 0.1672, 0.5633], ["Ga", 0.3332, 0.4989, 0.5634], ["Ga", 0.4993, 0.8336, 0.5629], ["Ga", 0.5008, 0.3352, 0.5615], ["Ga", 0.6658, 0.6668, 0.5619], ["Ga", 0.8336, 0.0011, 0.5634], ["Ga", 0.668, 0.1674, 0.5624], ["Ga", 0.8326, 0.5002, 0.5613], ["Ga", 0.0004, 0.8354, 0.5626], ["Ga", 0.9997, 0.3317, 0.5629], ["N", 0.0, 0.5, 0.5482], ["N", 0.1667, 0.8333, 0.5482], ["N", 0.0, 0.0, 0.5482], ["N", 0.1667, 0.3333, 0.5482], ["N", 0.3333, 0.6667, 0.5482], ["N", 0.3333, 0.1667, 0.5482], ["N", 0.5, 0.5, 0.5482], ["N", 0.6667, 0.8333, 0.5482], ["N", 0.5, 0.0, 0.5482], ["N", 0.6667, 0.3333, 0.5482], ["N", 0.8333, 0.6667, 0.5482], ["N", 0.8333, 0.1667, 0.5482], ["Ga", 0.0, 0.5, 0.505], ["Ga", 0.1667, 0.8333, 0.505], ["Ga", 0.0, 0.0, 0.505], ["Ga", 0.1667, 0.3333, 0.505], ["Ga", 0.3333, 0.6667, 0.505], ["Ga", 0.3333, 0.1667, 0.505], ["Ga", 0.5, 0.5, 0.505], ["Ga", 0.6667, 0.8333, 0.505], ["Ga", 0.5, 0.0, 0.505], ["Ga", 0.6667, 0.3333, 0.505], ["Ga", 0.8333, 0.6667, 0.505], ["Ga", 0.8333, 0.1667, 0.505], ["N", 0.1667, 0.6667, 0.4908], ["N", 0.3333, 1.0, 0.4908], ["N", 0.1667, 0.1667, 0.4908], ["N", 0.3333, 0.5, 0.4908], ["N", 0.5, 0.8333, 0.4908], ["N", 0.5, 0.3333, 0.4908], ["N", 0.6667, 0.6667, 0.4908], ["N", 0.8333, 1.0, 0.4908], ["N", 0.6667, 0.1667, 0.4908], ["N", 0.8333, 0.5, 0.4908], ["N", 0.0, 0.8333, 0.4908], ["N", 1.0, 0.3333, 0.4908], ["Ga", 0.1667, 0.6667, 0.4476], ["Ga", 0.3333, 1.0, 0.4476], ["Ga", 0.1667, 0.1667, 0.4476], ["Ga", 0.3333, 0.5, 0.4476], ["Ga", 0.5, 0.8333, 0.4476], ["Ga", 0.5, 0.3333, 0.4476], ["Ga", 0.6667, 0.6667, 0.4476], ["Ga", 0.8333, 1.0, 0.4476], ["Ga", 0.6667, 0.1667, 0.4476], ["Ga", 0.8333, 0.5, 0.4476], ["Ga", 0.0, 0.8333, 0.4476], ["Ga", 1.0, 0.3333, 0.4476], ["N", 0.0, 0.5, 0.4335], ["N", 0.1667, 0.8333, 0.4335], ["N", 0.0, 0.0, 0.4335], ["N", 0.1667, 0.3333, 0.4335], ["N", 0.3333, 0.6667, 0.4335], ["N", 0.3333, 0.1667, 0.4335], ["N", 0.5, 0.5, 0.4335], ["N", 0.6667, 0.8333, 0.4335], ["N", 0.5, 0.0, 0.4335], ["N", 0.6667, 0.3333, 0.4335], ["N", 0.8333, 0.6667, 0.4335], ["N", 0.8333, 0.1667, 0.4335], ["Ga", 0.0, 0.5, 0.3903], ["Ga", 0.1667, 0.8333, 0.3903], ["Ga", 0.0, 0.0, 0.3903], ["Ga", 0.1667, 0.3333, 0.3903], ["Ga", 0.3333, 0.6667, 0.3903], ["Ga", 0.3333, 0.1667, 0.3903], ["Ga", 0.5, 0.5, 0.3903], ["Ga", 0.6667, 0.8333, 0.3903], ["Ga", 0.5, 0.0, 0.3903], ["Ga", 0.6667, 0.3333, 0.3903], ["Ga", 0.8333, 0.6667, 0.3903], ["Ga", 0.8333, 0.1667, 0.3903], ["N", 0.1667, 0.6667, 0.3761], ["N", 0.3333, 1.0, 0.3761], ["N", 0.1667, 0.1667, 0.3761], ["N", 0.3333, 0.5, 0.3761], ["N", 0.5, 0.8333, 0.3761], ["N", 0.5, 0.3333, 0.3761], ["N", 0.6667, 0.6667, 0.3761], ["N", 0.8333, 1.0, 0.3761], ["N", 0.6667, 0.1667, 0.3761], ["N", 0.8333, 0.5, 0.3761], ["N", 0.0, 0.8333, 0.3761], ["N", 1.0, 0.3333, 0.3761], ["H", 0.3333, 1.0, 0.3536], ["H", 0.1667, 0.1667, 0.3536], ["H", 0.3333, 0.5, 0.3536], ["H", 0.5, 0.8333, 0.3536], ["H", 0.6667, 0.6667, 0.3536], ["H", 0.6667, 0.1667, 0.3536], ["H", 0.8333, 0.5, 0.3536], ["H", 0.0, 0.8333, 0.3536], ["H", 1.0, 0.3333, 0.3536], ["Ga", 0.9993, 0.4973, 0.0017], ["Ga", 0.1653, 0.8301, 0.0014], ["Ga", 0.9996, 0.9935, 0.9997], ["Ga", 0.1659, 0.3306, 0.0068], ["Ga", 0.3287, 0.6641, 0.0011], ["Ga", 0.3454, 0.1627, 0.9994], ["Ga", 0.5025, 0.5045, 0.9984], ["Ga", 0.6695, 0.8272, 0.9957], ["Ga", 0.4938, 0.9879, 0.9997], ["Ga", 0.67, 0.3333, 0.9992], ["Ga", 0.8368, 0.6647, 0.9985], ["Ga", 0.8281, 0.1606, 0.9995], ["N", 0.1639, 0.6623, 0.0159], ["N", 0.3337, 0.9957, 0.0155], ["N", 0.1719, 0.1639, 0.0123], ["N", 0.3331, 0.498, 0.0144], ["N", 0.5037, 0.8261, 0.0134], ["N", 0.5047, 0.3384, 0.0133], ["N", 0.6694, 0.6653, 0.0133], ["N", 0.8319, 0.9961, 0.013], ["N", 0.6614, 0.161, 0.0135], ["N", 0.8331, 0.499, 0.0146], ["N", 0.9994, 0.8301, 0.015], ["N", 0.997, 0.3261, 0.0151], ["Ga", 0.1663, 0.6665, 0.058], ["Ga", 0.3337, 0.9993, 0.0576], ["Ga", 0.1674, 0.1642, 0.0573], ["Ga", 0.3354, 0.5016, 0.0579], ["Ga", 0.502, 0.8331, 0.0566], ["Ga", 0.5015, 0.335, 0.0565], ["Ga", 0.6676, 0.6673, 0.0563], ["Ga", 0.8319, 0.9986, 0.0563], ["Ga", 0.6652, 0.1658, 0.0567], ["Ga", 0.8326, 0.5006, 0.0572], ["Ga", 0.9995, 0.832, 0.0573], ["Ga", 0.9979, 0.3323, 0.0582], ["N", 0.0, 0.5, 0.0715], ["N", 0.1667, 0.8333, 0.0715], ["N", 0.0, 0.0, 0.0715], ["N", 0.1667, 0.3333, 0.0715], ["N", 0.3333, 0.6667, 0.0715], ["N", 0.3333, 0.1667, 0.0715], ["N", 0.5, 0.5, 0.0715], ["N", 0.6667, 0.8333, 0.0715], ["N", 0.5, 0.0, 0.0715], ["N", 0.6667, 0.3333, 0.0715], ["N", 0.8333, 0.6667, 0.0715], ["N", 0.8333, 0.1667, 0.0715], ["Ga", 0.0, 0.5, 0.1147], ["Ga", 0.1667, 0.8333, 0.1147], ["Ga", 0.0, 0.0, 0.1147], ["Ga", 0.1667, 0.3333, 0.1147], ["Ga", 0.3333, 0.6667, 0.1147], ["Ga", 0.3333, 0.1667, 0.1147], ["Ga", 0.5, 0.5, 0.1147], ["Ga", 0.6667, 0.8333, 0.1147], ["Ga", 0.5, 0.0, 0.1147], ["Ga", 0.6667, 0.3333, 0.1147], ["Ga", 0.8333, 0.6667, 0.1147], ["Ga", 0.8333, 0.1667, 0.1147], ["N", 0.1667, 0.6667, 0.1289], ["N", 0.3333, 1.0, 0.1289], ["N", 0.1667, 0.1667, 0.1289], ["N", 0.3333, 0.5, 0.1289], ["N", 0.5, 0.8333, 0.1289], ["N", 0.5, 0.3333, 0.1289], ["N", 0.6667, 0.6667, 0.1289], ["N", 0.8333, 1.0, 0.1289], ["N", 0.6667, 0.1667, 0.1289], ["N", 0.8333, 0.5, 0.1289], ["N", 0.0, 0.8333, 0.1289], ["N", 1.0, 0.3333, 0.1289], ["Ga", 0.1667, 0.6667, 0.1721], ["Ga", 0.3333, 1.0, 0.1721], ["Ga", 0.1667, 0.1667, 0.1721], ["Ga", 0.3333, 0.5, 0.1721], ["Ga", 0.5, 0.8333, 0.1721], ["Ga", 0.5, 0.3333, 0.1721], ["Ga", 0.6667, 0.6667, 0.1721], ["Ga", 0.8333, 1.0, 0.1721], ["Ga", 0.6667, 0.1667, 0.1721], ["Ga", 0.8333, 0.5, 0.1721], ["Ga", 0.0, 0.8333, 0.1721], ["Ga", 1.0, 0.3333, 0.1721], ["N", 0.0, 0.5, 0.1862], ["N", 0.1667, 0.8333, 0.1862], ["N", 0.0, 0.0, 0.1862], ["N", 0.1667, 0.3333, 0.1862], ["N", 0.3333, 0.6667, 0.1862], ["N", 0.3333, 0.1667, 0.1862], ["N", 0.5, 0.5, 0.1862], ["N", 0.6667, 0.8333, 0.1862], ["N", 0.5, 0.0, 0.1862], ["N", 0.6667, 0.3333, 0.1862], ["N", 0.8333, 0.6667, 0.1862], ["N", 0.8333, 0.1667, 0.1862], ["Ga", 0.0, 0.5, 0.2295], ["Ga", 0.1667, 0.8333, 0.2295], ["Ga", 0.0, 0.0, 0.2295], ["Ga", 0.1667, 0.3333, 0.2295], ["Ga", 0.3333, 0.6667, 0.2295], ["Ga", 0.3333, 0.1667, 0.2295], ["Ga", 0.5, 0.5, 0.2295], ["Ga", 0.6667, 0.8333, 0.2295], ["Ga", 0.5, 0.0, 0.2295], ["Ga", 0.6667, 0.3333, 0.2295], ["Ga", 0.8333, 0.6667, 0.2295], ["Ga", 0.8333, 0.1667, 0.2295], ["N", 0.1667, 0.6667, 0.2436], ["N", 0.3333, 1.0, 0.2436], ["N", 0.1667, 0.1667, 0.2436], ["N", 0.3333, 0.5, 0.2436], ["N", 0.5, 0.8333, 0.2436], ["N", 0.5, 0.3333, 0.2436], ["N", 0.6667, 0.6667, 0.2436], ["N", 0.8333, 1.0, 0.2436], ["N", 0.6667, 0.1667, 0.2436], ["N", 0.8333, 0.5, 0.2436], ["N", 0.0, 0.8333, 0.2436], ["N", 1.0, 0.3333, 0.2436], ["H", 0.3333, 1.0, 0.2661], ["H", 0.1667, 0.1667, 0.2661], ["H", 0.3333, 0.5, 0.2661], ["H", 0.5, 0.8333, 0.2661], ["H", 0.6667, 0.6667, 0.2661], ["H", 0.6667, 0.1667, 0.2661], ["H", 0.8333, 0.5, 0.2661], ["H", 0.0, 0.8333, 0.2661], ["H", 1.0, 0.3333, 0.2661], ["O", 0.7111, 0.5951, 0.7499], ["O", 0.9773, 0.5135, 0.659], ["Y", 0.9189, 0.8444, 0.8018], ["O", 0.8564, 0.3419, 0.9133], ["O", 0.4865, 0.095, 0.7398], ["Y", 0.3026, 0.1964, 0.8114], ["Be", 0.849, 0.3249, 0.9489], ["O", 0.3038, 0.6604, 0.9611], ["O", 0.1919, 0.011, 0.7069], ["O", 0.8356, 0.8721, 0.7593], ["Y", 0.0996, 0.8661, 0.9211], ["O", 0.2368, 0.314, 0.7291], ["O", 0.8229, 0.1713, 0.9586], ["O", 0.4828, 0.5277, 0.9579], ["Y", 0.5964, 0.1938, 0.6947], ["Y", 0.9044, 0.0684, 0.9274], ["Be", 0.0784, 0.9681, 0.8583], ["Be", 0.5087, 0.1804, 0.7681], ["O", 0.7051, 0.3359, 0.9587], ["O", 0.0006, 0.008, 0.6636], ["O", 0.6824, 0.3741, 0.6587], ["O", 0.699, 0.8116, 0.9549], ["O", 0.4454, 0.2719, 0.7728], ["O", 0.7596, 0.5206, 0.8571], ["O", 0.339, 0.8314, 0.7266], ["O", 0.6941, 0.1717, 0.8531], ["Be", 0.1844, 0.1895, 0.8844], ["O", 0.9259, 0.1593, 0.7244], ["Y", 0.7667, 0.5081, 0.9219], ["O", 0.263, 0.8082, 0.7808], ["Y", 0.6989, 0.3309, 0.8258], ["O", 0.943, 0.414, 0.8357], ["Y", 0.7878, 0.9858, 0.6926], ["O", 0.184, 0.1227, 0.8538], ["Be", 0.5016, 0.9547, 0.7368], ["O", 0.6593, 0.8125, 0.6596], ["Y", 0.9902, 0.3457, 0.6953], ["O", 0.0602, 0.2189, 0.8956], ["O", 0.4871, 0.2912, 0.8413], ["Y", 0.0836, 0.2026, 0.7636], ["O", 0.501, 0.0092, 0.8913], ["Be", 0.3661, 0.5763, 0.9428], ["O", 0.4656, 0.6819, 0.918], ["Y", 0.9043, 0.2669, 0.8729], ["Be", 0.8282, 0.5112, 0.6604], ["Be", 0.198, 0.3873, 0.8978], ["O", 0.1166, 0.545, 0.7928], ["Y", 0.2631, 0.6331, 0.7532], ["O", 0.5895, 0.1539, 0.7925], ["O", 0.8375, 0.6556, 0.6582], ["O", 0.2392, 0.7288, 0.8394], ["Y", 0.4703, 0.4297, 0.741], ["O", 0.5354, 0.3067, 0.9061], ["O", 0.2723, 0.6434, 0.6591], ["Y", 0.2125, 0.9323, 0.749], ["Y", 0.9856, 0.6185, 0.8577], ["O", 0.2615, 0.7812, 0.9156], ["O", 0.3811, 0.2543, 0.6555], ["O", 0.932, 0.9084, 0.8472], ["O", 0.1605, 0.7969, 0.6606], ["Be", 0.541, 0.7301, 0.8292], ["O", 0.9849, 0.9692, 0.9599], ["O", 0.9782, 0.6359, 0.9057], ["O", 0.6887, 0.7554, 0.8171], ["Y", 0.7481, 0.8273, 0.8732], ["Be", 0.5894, 0.6721, 0.933], ["Y", 0.6127, 0.7542, 0.7704], ["Be", 0.8217, 0.7508, 0.7369], ["Y", 0.4631, 0.9244, 0.8081], ["O", 0.3145, 0.3523, 0.8854], ["O", 0.8453, 0.6779, 0.9577], ["O", 0.4612, 0.6143, 0.8536], ["O", 0.8193, 0.1703, 0.6639], ["O", 0.6554, 0.62, 0.9066], ["O", 0.4325, 0.7002, 0.8023], ["Y", 0.3929, 0.7616, 0.883], ["Y", 0.3635, 0.3103, 0.9319], ["O", 0.5686, 0.8824, 0.8488], ["O", 0.232, 0.4278, 0.9326], ["O", 0.0744, 0.531, 0.7242], ["O", 0.9422, 0.2506, 0.787], ["O", 0.9764, 0.4598, 0.9628], ["Y", 0.7602, 0.175, 0.7602], ["Be", 0.3161, 0.8145, 0.9495], ["O", 0.4862, 0.0362, 0.6581], ["O", 0.2367, 0.3471, 0.8004], ["O", 0.5843, 0.9374, 0.7644], ["O", 0.7882, 0.3225, 0.72], ["Be", 0.131, 0.6426, 0.6617], ["O", 0.8312, 0.4038, 0.783], ["Y", 0.0057, 0.8356, 0.6878], ["O", 0.892, 0.8697, 0.9117], ["Be", 0.8452, 0.8166, 0.9468], ["O", 0.1801, 0.822, 0.962], ["O", 0.3302, 0.0011, 0.8286], ["O", 0.9857, 0.7605, 0.7349], ["Be", 0.9641, 0.4022, 0.7993], ["O", 0.4431, 0.6126, 0.7422], ["O", 0.1584, 0.4914, 0.8801], ["Be", 0.2056, 0.8573, 0.839], ["Y", 0.2205, 0.2051, 0.6886], ["Y", 0.3844, 0.1111, 0.8728], ["O", 0.1261, 0.035, 0.7812], ["Y", 0.5367, 0.473, 0.8693], ["Be", 0.1558, 0.7007, 0.8038], ["O", 0.764, 0.0279, 0.889], ["O", 0.5554, 0.5355, 0.6616], ["O", 0.4647, 0.9502, 0.9598], ["O", 0.7808, 0.7738, 0.7026], ["Be", 0.6328, 0.0285, 0.8702], ["Y", 0.5593, 0.1389, 0.9341], ["Be", 0.5239, 0.3838, 0.6707], ["Y", 0.8782, 0.5257, 0.7445], ["Be", 0.6821, 0.6908, 0.6737], ["O", 0.5042, 0.333, 0.7033], ["Y", 0.1123, 0.5553, 0.9262], ["Y", 0.3922, 0.8447, 0.682], ["O", 0.5975, 0.9846, 0.7073], ["Y", 0.25, 0.5166, 0.8286], ["O", 0.1375, 0.873, 0.8689], ["O", 0.3988, 0.1753, 0.9608], ["O", 0.0464, 0.7481, 0.815], ["O", 0.2272, 0.1019, 0.9085], ["O", 0.1363, 0.3233, 0.6634]]}, "definitions": "The barrier for holes is the channel's valence edge less the insulator's, and that for electrons is the insulator's conduction edge less the channel's. By our own rule, the glass's valence edge passes over one filled level for every 20 anions, which in oxides usually puts it 0.2 to 0.7 eV under the highest, and with nitrogen can put it further. Its conduction edge passes over up to as many empty levels that are spread over fewer than ten atoms.", "run_times": ["r²SCAN and HSE06 on the channel's crystal (4 atoms): 11 s on 16 vCPUs (Intel Xeon).", "melt, quench and vibrations of the glass with PET-MAD, 6 runs (115 atoms): 3,031 to 3,134 s each on 4 vCPUs (AMD EPYC).", "r²SCAN relaxation of the glass in the DFT code, 6 runs (115 atoms): 94 to 575 s each on 16 vCPUs (AMD EPYC, Intel Xeon).", "levels of the glass in the DFT code, once with HSE06 and twice with dielectric-dependent PBE0, 6 runs (115 atoms): 187 to 398 s each on 16 vCPUs (AMD EPYC, Intel Xeon).", "melt and quench of the insulator on the channel with PET-MAD, 10 runs (292 atoms): 877 to 1,833 s each on 16 vCPUs (AMD EPYC, Intel Xeon).", "r²SCAN relaxation of the stack in the DFT code, 10 runs (382 atoms): 341 to 875 s each on 16 vCPUs (AMD EPYC, Intel Xeon)."]}